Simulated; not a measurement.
{"formula": "Ge4Te3Se", "space_group": "R3m", "property": "point defect", "of": {"defect": "Se on Te's site"}, "method": {"name": "r²SCAN+rVV10 supercell at one k-point, searched from several starting structures in PBEsol, corrected for its size, and set against HSE06's band edges", "program": "VASP 6.6.1, with our DFT code for the band edges and the permittivity, and pydefect 0.10.1 for the correction", "known_error": "This sort of defect wasn't checked systematically, but donors' levels deeper than 0.1 eV were 0.4 eV from measured ones on average, and anion vacancies' 0.6 eV; formation energies were 0.5 eV off for Schottky and Frenkel pairs, nearly all in halides, and a like calculation of neutral oxygen vacancies was 0.8 eV off."}, "notes": ["An electron that might trap itself beside it wasn't sought. Only the nearest neighbours are listed, so longer bonds may be left out.", "The remaining notes are on the crystal's structure and ground state.", "The ground state's two gaps alone don't show whether spin–orbit coupling has inverted the bands."], "caution": "Some of these results are doubtful; see the notes after them.", "structure": {"cell": {"a": 8.236, "c": 10.785}, "sites": [["Ge", "3a", 0, 0, 0], ["Ge", "9b", 0.1575, 0.8425, 0.3335], ["Te", "9b", 0.1664, 0.8336, 0.802], ["Se", "3a", 0, 0, 0.4559]], "relaxed_in": "r²SCAN+rVV10", "starting_structure": "an ordered model of a disordered alloy, made by putting other elements into a structure from the Materials Project or the Crystallography Open Database and relaxing it with the learned potential PET-OMat"}, "values": {"host_band_gap_eV": 0.48, "stable_charges": [0], "transition_levels": [], "formation_energy_with_fermi_level_at_valence_band_top_eV": {"0": 0.21, "-1": 1.09, "-2": 1.38}, "formation_energy_with_fermi_level_in_mid_gap_eV": 0.21, "growth_for_these_energies": {"favours_the_defect": "most", "chemical_potentials_from_elements_at_0_K_eV": {"Se": -0.42, "Te": -0.07}, "in_equilibrium_with": ["the phases into which the crystal would decompose, in its place", "solid GeSe from Alexandria"]}}, "ground_state": {"method": "r²SCAN+rVV10", "program": "our DFT code", "energy_above_hull_meV_per_atom": 47, "magnetic_order": "none"}, "notes_on_the_results": {"notes": ["Charges from +2 to −2 were calculated, in a supercell of 48 atoms whose images lie 10.2 Å apart. There, at one mean-value k-point, away from Γ, VASP relaxed 14 defect structures with PBEsol, and then, with r²SCAN+rVV10, the best at each charge that the defect held. A relaxation stops, often at its first step in the second functional, once it is predicted to gain under 4 meV more in the first or 8 meV in the second, and that gain is counted. One that runs out of steps may have up to 50 meV left. The size correction (after Kumagai and Oba) uses a static permittivity of 38 to 106 by axis, from our DFT code's perturbation theory with r²SCAN. That functional gives this crystal a direct gap of only 0.35 eV, so the permittivity is a rough one, from a coarse k-mesh that avoids the points of high symmetry.", "Aligned by the mean electrostatic potential, HSE06's valence-band top lies 0.07 eV below r²SCAN+rVV10's, and its conduction-band bottom 0.09 eV above r²SCAN+rVV10's, whose gap is 0.33 eV with the supercell's settings. These values leave out spin–orbit coupling, which narrows the ground state's gap by 0.06 eV. Unless it is said below, a deep level stays put while those edges move, so its depth changes by that edge's shift.", "The defect is neutral at every Fermi level, with no level in the gap. No negative state was found to be stable in the gap (though the crossing (0/−2) lies only 0.10 eV inside the conduction band).", "At a charge of 0, it has 5 Ge at 2.56 to 3.33 Å, where Te had 6 Ge at 2.79 to 3.19 Å.", "At a charge of −2 it or the atoms near it can rearrange, but the best such structure that was found misses being stable by 0.20 eV where it comes nearest: it has 5 Ge at 2.48 to 3.16 Å, where Te had 6 Ge at 2.79 to 3.19 Å, and lies 0.7 Å off the site, and one Ge atom has moved 1.0 Å towards the defect's site.", "These energies put the crystal 47 meV per atom above its competing phases of other formulas, so it is taken as level with them, which narrows the chemical potentials' range or fixes them.", "The remaining notes are on the crystal's structure and ground state.", "In r²SCAN+rVV10, a gap as narrow as this crystal's is often half the real one, or less."]}, "run_times": {"this_property": ["Our DFT code, r²SCAN single point, 2 runs (8 atoms): 6 s (54 k-points) and 7 s (196 k-points) on 4 vCPUs (AMD EPYC).", "Our DFT code, r²SCAN single point with band energies, 4 runs (8 atoms, 108 k-points): from 9 s (bands at 28 k-points) to 20 s (bands at 101 k-points) on 4 vCPUs (AMD EPYC), summing to 49 s.", "Our DFT code, HSE06 single point with band energies (8 atoms, 80 k-points, bands at 3 k-points): 69 s on 16 vCPUs (AMD EPYC).", "Our DFT code, r²SCAN DFPT permittivity and Born charges with their ground state (8 atoms, 50 k-points): 2.4 min on 4 vCPUs (AMD EPYC).", "Our DFT code, r²SCAN DFPT Γ-point phonons with their ground state (8 atoms, 50 k-points): 22 s on 16 vCPUs (AMD EPYC).", "pydefect, finite-size charge corrections, 15 runs: 2 to 3 s each on 4 vCPUs, summing to 35 s.", "Its runs, timed or not, include those on the perfect crystal, and any on an element, but not those behind its hull of competing phases."]}}